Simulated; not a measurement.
{"formula": "SnSe2", "space_group": "Fd-3m", "property": "relaxed structure and formation energy", "method": {"name": "r²SCAN+rVV10", "program": "dft", "known_error": "On compounds with a large volume per atom in our tests, it missed measured formation enthalpies by 0.06 eV per atom and volumes by 1.7% on average. Its competing phases and elements may have used any of our builds. Put on one zero, their energies agreed within 0.13 meV per atom in nine of ten, but about one magnetic run in fifty ended in another state."}, "notes": ["A learned potential took the relaxation's first steps, and DFT finished it. No distortion of lower symmetry was looked for, except any that an order of spins or orbitals brings, so the crystal may be unstable against one.", "The values with spin–orbit coupling rest on a further run, with no atom moved. All the others leave it out.", "The hull is built from a list of measured and predicted phases of these elements, in the same method. Most of those were relaxed by a learned potential and then loosely by DFT, which in a few left the potential's cell as it was.", "The formation energy is relative to grey Sn and trigonal Se."], "caution": "Some of these results are doubtful; see the notes after them.", "structure": {"origin_choice": 2, "cell": {"a": 10.843}, "sites": [["Sn", "16c", 0, 0, 0], ["Se", "32e", 0.2501, 0.2501, 0.2501]], "relaxed_in": "r²SCAN+rVV10", "before_relaxation": {"source": "a guess, made by putting other elements into another crystal's structure, and relaxing or resizing it with learned potentials", "space_group": "Fd-3m", "origin_choice": 2, "cell": {"a": 10.905}, "sites": [["Sn", "16c", 0, 0, 0], ["Se", "32e", 0.2496, 0.2496, 0.2496]]}}, "values": {"formation_energy_eV_per_atom": -0.437, "energy_above_hull_meV_per_atom": 6, "cohesive_energy_eV_per_atom": 3.39, "band_gap_eV": 0.54, "gap_is_direct": false, "least_direct_gap_eV": 0.72, "density_g_per_cm3": 5.77, "volume_Å3_per_atom": 26.56, "magnetic_order": "none", "formation_energy_with_spin_orbit_eV_per_atom": -0.433, "band_gap_with_spin_orbit_eV": 0.54, "least_direct_gap_with_spin_orbit_eV": 0.63, "dimensions_of_bonding": 3, "is_polar": false, "nearest_neighbours_Å": {"Sn–Se": 2.71}, "neighbours": {"Sn": "6 Se at 2.71 Å [SnSe₆ octahedron]", "Se": "3 Sn at 2.71 Å"}, "shortest_distances_of_other_pairs_Å": {"Sn–Sn": 3.83}, "lowest_mixture_of_other_formulas": [{"formula": "Sn2Se3", "space_group": "Pnma", "share_of_atoms": 0.833, "formation_energy_eV_per_atom": -0.452, "structure_is_by_analogy": true}, {"formula": "Se", "share_of_atoms": 0.167}], "energy_above_that_mixture_meV_per_atom": -61}, "measured": ["Measured on SnSe2 (phase not stated): band gap 1.0 eV (single crystal, indirect, forbidden transitions, optical absorption).", "Measured on SnSe2 (CdI2 type (C6), P-3m1): band gap 1.0 eV (indirect).", "Measured on SnSe2 (P-3m1): band gap 1.05 eV (approximate value).", "Measured on SnSe2 (P-3m1): cohesive energy 3.03 eV per atom (heats of formation).", "Measured on SnSe2 (trigonal, P-3m1): density 6.01 g/cm³.", "Measured on SnSe2 (P-3m1): formation enthalpy -121.34 kJ/mol.", "Measured on SnSe2 (P-3m1): formation enthalpy -124.7 kJ/mol (298 K).", "Measured on SnSe2 (CdI2 type, P-3m1): smallest direct gap 1.97 eV (single crystal, 77 K, allowed direct transitions, optical absorption edge).", "Measured on SnSe2 (phase not stated): smallest direct gap 1.97 eV (single crystal, 77 K, allowed direct transitions, n-type, optical absorption).", "Measured on SnSe2 (P-3m1): volume 25.64 Å³/atom (diffraction).", "Measured on SnSe2 (P-3m1): volume 25.73 Å³/atom (diffraction)."], "notes_on_the_results": {"notes": ["With a gap as narrow as this crystal's, r²SCAN+rVV10 can put the wrong valley lowest, as it does in Ge.", "Through its 6 Se, Sn shares edges with 6 Sn.", "The crystal lies 6 meV per atom above another structure of this formula, a measured one (COD 1548807) in space group P-3m1. That structure has a formation energy of −0.443 eV per atom and 26.4 Å³ per atom, and is listed with 3 atoms in its primitive cell. On its own mesh of k-points, that structure's gap is 0.9 eV in r²SCAN+rVV10 (a full calculation, which looks between those k-points, may find it up to 1 eV narrower, or closed).", "The relaxed crystal is itself among the listed phases, one built by analogy with a form of SnS₂.", "No moments survive from a start with parallel spins.", "The band gap is indirect, from a point near k = (0.6, 0.6, 0) to Γ. The least direct gap lies at Γ. Here k is in the reciprocal axes of the conventional cell.", "At its size, the gap in r²SCAN+rVV10 is typically 20 to 40% too narrow, by our tests, and can be under half the real one."]}, "run_times": {"relaxation_and_ground_state": ["The learned potential PET-MAD, first guess at the structure, which DFT may not use (12 atoms): 11 s on 4 vCPUs (Intel Xeon).", "r²SCAN+rVV10 single point, 3 runs (12 atoms): from 8 s (5×5×5 k-mesh) to 9 s (4×4×4 k-mesh) on 4 vCPUs (AMD EPYC), summing to 26 s.", "r²SCAN+rVV10 relaxation (12 atoms, 4×4×4 k-mesh, 4 steps): 12 s on 4 vCPUs (AMD EPYC).", "r²SCAN+rVV10 single point with band energies, 2 runs (12 atoms, 4×4×4 k-mesh): 15 s (bands at 9 k-points) and 22 s (bands at 33 k-points) on 4 vCPUs (AMD EPYC).", "r²SCAN+rVV10+SOC single point with band energies (12 atoms, 4×4×4 k-mesh, bands at 9 k-points): 13 s on 16 vCPUs (AMD EPYC).", "Together these used 9.2 vCPU-minutes."]}}